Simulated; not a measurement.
{"formula": "KBH4", "space_group": "P4_2/nmc", "property": "relaxed structure and ground state", "method": {"name": "LDA", "program": "dft", "in_general": "The crystal is relaxed with density functional theory in a plane-wave PAW code, using LDA, the local density approximation, with spin. DFT starts from a learned potential's guess (PET-MAD or PET-OMat) where that lies near the starting structure, and from the starting structure too where the guess goes far. A few collinear magnetic orders are tried wherever a moment survives, and the relaxation keeps the starting symmetry unless such an order lowers it. All this is at 0 K, for perfectly ordered crystals, without zero-point energy, spin–orbit coupling, a Hubbard U or long-range dispersion forces.", "caveats": ["Its PAW files were made for PBE, and in tests two programs' LDA formation energies typically differed by 0.01 eV per atom, and by 0.02 in oxides.", "At room temperature it is cubic, with its BH₄ ions oriented at random. This is the ordered tetragonal form that it takes when cold."]}, "values": {"volume_Å3_per_atom": 10.7, "density_g_per_cm3": 1.4, "formation_energy_eV_per_atom": -0.476, "band_gap_eV": 5.41, "least_direct_gap_eV": 5.47, "magnetic_order": "none"}, "structure": {"origin_choice": 2, "cell": {"a": 4.503, "c": 6.33}, "sites": [["K", "2a", 0.75, 0.25, 0.75], ["B", "2b", 0.75, 0.25, 0.25], ["H", "8g", 0.25, 0.5268, 0.6381]], "relaxed_in": "LDA", "starting_structure": "a measured one, of the deuterated compound, from the Crystallography Open Database", "before_relaxation": {"space_group": "P4_2/nmc", "origin_choice": 2, "cell": {"a": 4.684, "c": 6.571}, "sites": [["K", "2a", 0.75, 0.25, 0.75], ["B", "2b", 0.75, 0.25, 0.25], ["H", "8g", 0.25, 0.54, 0.644]]}}, "measured": ["Measured at an unlisted temperature: a = 4.684 Å and c = 6.571 Å (Renaudin et al., Journal of Alloys and Compounds 375, 98, 2004; COD 1533050). That crystal had deuterium in place of hydrogen. The relaxed volume is 11.0% smaller. In the measured cell, the relaxed fractional coordinates put every atom within 0.08 Å of its measured place."], "notes_on_the_results": {"notes": ["Relaxed KBH₄: space group P4_2/nmc, 12 atoms in the primitive cell, 10.70 Å³ per atom, 1.40 g/cm³", "Neighbours: K has 12 H (4 at 2.65 and 8 at 2.67 Å). B has 4 H at 1.23 Å. H has 1 B at 1.23 Å and 3 K (1 at 2.65 and 2 at 2.67 Å).", "Formation energy: −0.476 eV per atom, from bcc K (space group Im-3m), α-rhombohedral B (space group R-3m) and H₂ molecules.", "Magnetism: no moments survive from a start with parallel spins.", "Band gap (LDA): 5.41 eV, indirect, from Γ to M. The least direct gap is 5.47 eV, at a point near k = (0, 0, 0.17). Here k is in the reciprocal axes of the conventional cell."]}, "run_times": {"this_calculation": ["LDA single point, 2 runs (12 atoms): 3 s (64 k-points, spin-polarised) and 3 s (294 k-points) on 4 vCPUs (AMD EPYC).", "LDA relaxation (12 atoms, 64 k-points, 6 steps): 4 s on 4 vCPUs (AMD EPYC).", "LDA single point with band energies, 4 runs (12 atoms, 64 k-points): from 2 s (bands at 13 k-points) to 3 s (bands at 19 k-points) on 4 vCPUs (AMD EPYC), summing to 10 s.", "Together these used 80 vCPU-seconds."]}}